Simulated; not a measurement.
{"fragment": "Si2H6", "formula": "Si2H6", "covered_by": "F*, 8 in the cell, or 5.1 a nm²", "face": "PtSi(011)", "about": "Part of a network of reactions for the thermal atomic layer deposition of PtSi on itself. The slab was cut from the crystal at rev-vdW-DF2's lattice (a = 5.657, b = 3.626, c = 5.967 Å), and is 8.2 Å thick, with its lowest 50% of atoms held and Si outermost. In rev-vdW-DF2 it had the lowest surface energy of 37 endings of 9 low-index faces that aren't polar, each in its smallest cell, at chemical potentials midway between those of the film's equilibria with its two neighbouring solids. In rev-vdW-DF2's tests of this slab with Cl, CO and an adatom, a finer k-mesh than the energies' moved an energy of adsorption by up to 0.02 eV (1.4%), and more held layers by 0.11 eV (9.7%), where the percentages are of those energies' mean size.", "method": "Plane-wave PAW DFT in our DFT code. rev-vdW-DF2 made the structures and vibrations, from starts that learned potentials proposed, and r²SCAN+rVV10, optB88-vdW and RPBE are single points on those structures. optB88-vdW is close kin to rev-vdW-DF2, so their agreement shows little. RPBE has no dispersion, so it binds large fragments too weakly, to the slab and to each other. A star marks what is adsorbed. Energies are electronic, with no zero-point energy unless they say so. PET-MAD ran with D3 dispersion. The slab is Pt48Si48, with its lowest 48 atoms held, in a cell of 1.58 nm² by 27.5 Å, with a dipole correction. Its k-mesh is 2×2 shifted for structures and 2×2 shifted for energies, which are extrapolated from a Gaussian smearing of 0.2 eV. Each energy had a search for lower electronic states. rev-vdW-DF2's also tested for a magnet, and the other methods have spin only where it found one. In a bond or a structure the slab's atoms are marked (s) and the layer's (l), and z is from the slab's highest atom under the layer alone. Atoms count as bonded within 1.22 times the sum of their covalent radii plus 0.1 Å, and hollows of different stacking aren't told apart. Wavenumbers are with the slab held still, so by the reduced mass the stretch of a bond to one of its atoms is too low, by up to about half where that atom is much the lighter. The layer is held still too, so the stretch of a heavy atom's bond to one of its light atoms can be several times too low. The layer's copies are spectators, and whatever the equation names is added to them. Every structure has that same count, which stay whole on the slab but are arranged anew, and its energy is taken against the layer alone, as its own search arranged it, which needn't be the lowest way. What is added can squeeze the spectators into the rest of a small cell, which can cost more than on a wide face at this coverage. Only a metal atom that is added, bare or in a complex, may bond to spectators, and not if one of its ligands is their like. Any other bond to one counts as another species, and so as another step. Whether such a layer would form, or last at a process's temperature, isn't tested here.", "the_layer_alone_in_rev-vdW-DF2": {"copies_by_their_bonds": {"F to 1 Si": 8}}, "known_errors": ["Against 9 binding energies of H, O and small molecules on Ru, Rh and Ir, derived from measurements, the mean absolute error was 0.33 eV (29% of the mean size) in rev-vdW-DF2, 0.49 (43%) in r²SCAN+rVV10, 0.33 (29%) in optB88-vdW and 0.29 (25%) in RPBE. In rev-vdW-DF2, all of them were too strong. RPBE's error is mostly that of NH₃ and two alkanes, which it binds too weakly or not at all. In rev-vdW-DF2, 7 differences between them of over 0.2 eV (0.61 on average) were 25% off, and 100% had the right sign. So rev-vdW-DF2 missed our pass mark (0.2 eV and 25%, with differences under 50% off and 85% right in sign). Trends between faces are barely tested. No measured case had a halogen, a precursor or a large ligand, or was on Mo or a compound.", "That check is of clean faces. Among spectators only two values were checked, water's binding among O on Ru and CO's barrier to burning among O on Rh (with 0.44 of a layer, against the measured 0.5), and the mean absolute error was 0.18 eV (20% of the mean size) in rev-vdW-DF2, 0.33 (37%) in r²SCAN+rVV10, 0.18 (21%) in optB88-vdW and 0.27 (30%) in RPBE. These are too few for a pass.", "A lower arrangement may exist. A fragment that is no step's reactant has seldom had such a start.", "Of 161 random states and tops on covered faces, a search twice as long from another seed found one lower by over 0.1 eV for 29 (18%), by 1.12 eV at most, and only a higher one for 25. It found one for 1 of the 2 that had none.", "In 14 random cases with no spin in the narrower cells, VASP's r²SCAN+rVV10 gave the saddles' heights over their two ends within 0.008 eV of this program's on average (1.0% of their mean size), and 0.04 eV at worst."], "search": "The learned potential PET-MAD relaxed 56 starts, and then 32 changes to the lowest. The starts brought the free molecule down onto the layer or into a hole in it, or took its poses from the clean face, so a lower form may lie behind a barrier. Some were set aside, as one of the slab's atoms left its site (15 starts); a spectator rose out of contact with the slab (7 starts). Another learned potential relaxed the lowest again. DFT relaxed 4 of the proposed structures.", "reaction": "Si2H6(g) → Si2H6*", "its_energy_eV": {"covered": {"rev-vdW-DF2": -0.41, "r²SCAN+rVV10": -0.48, "optB88-vdW": -0.5, "RPBE": 0.45, "range": "0.95 eV, 207% of their mean size (0.09 eV without RPBE)", "signs": "differ, but only by RPBE's"}, "clean": {"rev-vdW-DF2": -0.35, "r²SCAN+rVV10": -0.37, "optB88-vdW": -0.44, "RPBE": 0.22}}, "rise_from_the_clean_face_eV": {"rev-vdW-DF2": -0.06, "r²SCAN+rVV10": -0.11, "optB88-vdW": -0.06, "RPBE": 0.23, "range": "0.34 eV, 296% of their mean size (0.05 eV without RPBE)", "signs": "differ, but only by RPBE's"}, "in_rev-vdW-DF2": {"bonded": "no bond to the slab", "bonded_on_the_clean_face": "no bond to the slab", "bonds_to_the_slab_Å": "none, and the nearest contact is 2.04 Å", "own_bonds_Å": {"Si1–H2": 1.49, "Si1–H3": 1.49, "Si1–H4": 1.5, "Si1–Si5": 2.35, "Si5–H6": 1.56, "Si5–H7": 1.49, "Si5–H8": 1.49}, "bader_charge_e": 0.16, "bader_charges_e": {"Si1": 2.07, "H2": -0.63, "H3": -0.63, "H4": -0.64, "Si5": 1.78, "H6": -0.55, "H7": -0.62, "H8": -0.62}, "work_function_eV": {"the_layer_alone": 6.17, "with_it": 5.72}, "wavenumbers_cm-1": "60 65 76 91 123 195 272 407 422 445 590 604 773 843 851 905 911 919 1696 2126 2162 2168 2177 2191", "to_the_nearest_spectators_Å": ["Si1–F(l) 3.11", "Si5–F(l) 3.22", "Si5–F(l) 3.33"], "structure_Å": "Si1 0.00 0.00 3.20; H2 -1.35 0.13 3.82; H3 0.94 -0.65 4.16; H4 -0.10 -0.83 1.96; Si5 0.81 2.15 2.68; H6 0.60 2.37 1.15; H7 2.27 2.34 2.87; H8 0.05 3.23 3.36; F(l) 2.63 -0.22 1.56; F(l) 0.73 5.17 1.60; F(l) -2.28 2.68 1.56"}, "doubts": ["Some of these results are doubtful; see the notes after them."], "notes_on_the_results": {"doubts": ["On PET-MAD 10 of 56 starts of Si2H6* broke up, so it may split where it reaches the slab, as most of those starts put it in a ready hole in the layer. Its state is only the lowest that stayed whole."]}, "run_times": ["a search for a fragment's layers with the learned potential PET-MAD (120 atoms): 4,439 s on 16 vCPUs (AMD EPYC).", "anneals by molecular dynamics, and relaxations with a learned potential, and not DFT (104 atoms): 102 s on one shared H100.", "relaxations with a learned potential, and not DFT, 2 runs (104 to 112 atoms): 1 s each on one shared H100.", "rev-vdW-DF2 relaxation of a slab in our DFT code, 6 runs (104 to 112 atoms): 104 to 431 s each on 16 vCPUs (AMD EPYC, Intel Xeon).", "rev-vdW-DF2 single point on a slab in our DFT code, with a search for lower electronic states, 4 runs (104 to 112 atoms): 37 to 729 s each on 16 vCPUs (AMD EPYC, Intel Xeon).", "a search for a fragment's poses with the learned potential PET-MAD (104 atoms): 205 s on 16 vCPUs (AMD EPYC).", "a search for a fragment's poses among spectators with the learned potential PET-MAD (112 atoms): 977 s on 16 vCPUs (Intel Xeon).", "r²SCAN+rVV10 single point on a slab in our DFT code, with a search for lower electronic states, 2 runs (104 to 112 atoms): 173 to 185 s each on 16 vCPUs (AMD EPYC).", "optB88-vdW single point on a slab in our DFT code, with a search for lower electronic states, 2 runs (104 to 112 atoms): 48 to 95 s each on 16 vCPUs (AMD EPYC).", "RPBE single point on a slab in our DFT code, with a search for lower electronic states, 2 runs (104 to 112 atoms): 48 to 89 s each on 16 vCPUs (Intel Xeon).", "rev-vdW-DF2 force constants of an adsorbate by finite differences in our DFT code, 2 runs (112 atoms): 779 to 1,689 s each on 16 vCPUs (Intel Xeon)."]}